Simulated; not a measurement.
{"formula": "FeSn", "space_group": "P6/mmm", "property": "band gap", "method": {"name": "HSE06, without phonons or spin–orbit coupling", "program": "dft", "known_error": "In our tests HSE06 closed several narrow gaps, of up to 0.3 eV, and an optical one of 0.75 eV. A zero can also be false where the real crystal has a lower symmetry."}, "notes": ["The remaining notes are on the crystal's structure and ground state.", "r²SCAN puts the magnetic metals Cr, Fe and Co too low in energy beside many of their compounds, so one that has been made can seem unstable, most of all where that element is among its competing phases. r²SCAN puts grey tin, the reference for Sn, about 0.1 eV per atom too far below white tin, the metal (against the real difference in Mehl et al., arXiv:2010.07168). So a metal's formation energy can be about 0.1 eV too high for each Sn atom, as our fit to measured intermetallics also finds, with a wide scatter. That changes its energy above the hull only where elemental Sn is a competing phase.", "r²SCAN can give a metal moments that are too large, or that the real one lacks, and can choose the wrong order."], "structure": {"cell": {"a": 5.31, "c": 4.515}, "sites": [["Fe", "3f", 0.5, 0, 0], ["Sn", "1a", 0, 0, 0], ["Sn", "2d", "1/3", "2/3", 0.5]], "relaxed_in": "r²SCAN", "starting_structure": "a measured one from the Crystallography Open Database"}, "values": {"band_gap_eV": 0.0}, "measured": ["Measured: band gap 0 eV (metallic, no gap)."], "ground_state": {"method": "r²SCAN", "program": "dft", "energy_above_hull_meV_per_atom": 69, "band_gap_eV": 0.0, "band_gap_with_spin_orbit_eV": 0.0, "magnetic_order": "ferromagnetic"}, "notes_on_the_results": {"notes": ["Neither spin has a gap at the Fermi level in HSE06."]}, "run_times": {"this_property": ["HSE06 single point with band energies (6 atoms, 150 k-points, bands at 8 k-points, spin-polarised): 98 s on 16 vCPUs (AMD EPYC).", "HSE06 single point (6 atoms, 150 k-points, spin-polarised): 23 s on 16 vCPUs (AMD EPYC).", "Together these used 32 vCPU-minutes."]}}